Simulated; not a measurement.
{"formula": "BiSb3Te6", "space_group": "R3m", "property": "second-order optical susceptibility", "method": {"name": "r²SCAN perturbation theory to third order, for the electrons at low frequency with the ions held, on the structure from r²SCAN+rVV10", "program": "The DFT code, with our own scripts for the figures over directions", "known_error": "The error of these figures isn't known, since our tests against measurement counted no such run."}, "notes": ["The response has local fields but no excitons, and keeps r²SCAN's own gap, which is about 0.4 eV on its k-mesh, though a mesh can miss the band edges.", "If spin–orbit coupling, which this response leaves out, makes the real gap narrower than r²SCAN's is without it, the electrons' response is probably larger, and if it closes or inverts the gap these values don't hold.", "Where a cation has a lone pair, as Pb, Bi and Sn can, r²SCAN can greatly overstate the polar distortion, as it did in PbTiO₃ and Sn₂P₂S₆.", "The remaining notes are on the crystal's structure and ground state.", "The ground state's two gaps alone don't show whether spin–orbit coupling has inverted the bands.", "Without spin–orbit coupling, the gap in r²SCAN+rVV10 of a compound of Pb, Bi or Po can be far wider than the real one, as it is in PbTe and Bi₂Te₃.", "With spin–orbit coupling a gap in r²SCAN+rVV10 is usually too narrow, unless the bands are inverted, so it needn't be nearer the real one than the gap without."], "caution": "Some of these results are doubtful; see the notes after them.", "structure": {"cell": {"a": 4.31, "c": 62.267}, "sites": [["Bi", "3a", 0, 0, 0], ["Sb", "3a", 0, 0, 0.1034], ["Sb", "3a", 0, 0, 0.4999], ["Sb", "3a", 0, 0, 0.6017], ["Te", "3a", 0, 0, 0.1937], ["Te", "3a", 0, 0, 0.2999], ["Te", "3a", 0, 0, 0.4097], ["Te", "3a", 0, 0, 0.6949], ["Te", "3a", 0, 0, 0.8017], ["Te", "3a", 0, 0, 0.9081]], "relaxed_in": "r²SCAN+rVV10", "starting_structure": "a calculated one from the Materials Project"}, "values": {"powder_d_pm_per_V": null, "largest_d_with_pump_and_harmonic_polarised_alike_pm_per_V": null}, "ground_state": {"method": "r²SCAN+rVV10", "program": "dft", "energy_above_hull_meV_per_atom": 0, "magnetic_order": "none"}, "notes_on_the_results": {"notes": ["This run failed a check, so its figures are only in these notes, as calculated, and aren't given as values. In r²SCAN+rVV10 the least direct gap is only 0.39 eV, under our limit of 0.7 eV, below which a response of third order depends strongly on the gap, and may not be converged.", "d = χ⁽²⁾/2 in pm/V, with x along a and z along c: d₂₂ = −159, d₃₁ = +117, d₃₃ = +20.5, and symmetry gives the rest.", "Kurtz and Perry's root mean square over orientations, as for a powder, is 161 pm/V. With the pump and its harmonic polarised alike, d reaches 241 pm/V, at θ = 65° from z and φ = 30° from x.", "The electrons' refractive index at low frequency is 6.205 for light polarised across c and 4.779 along it. Miller's ratio, the powder's d over the cube of the mean susceptibility of 32.3, is 0.005 pm/V. The run bounds its own numerical error at 2.71 pm/V in an entry of d."]}, "run_times": {"this_property": ["r²SCAN DFPT Raman tensors and χ⁽²⁾ with their ground state (10 atoms, 49 k-points, 1,323-point k-mesh for the density and further k-points of its own for the field's response): 93 min on 16 vCPUs (AMD EPYC)."]}}